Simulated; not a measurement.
{"formula": "Mo4O11", "space_group": "Pmc2_1", "property": "plasma frequency and Fermi velocity", "method": {"name": "r²SCAN+U (U = 2.7 eV on Mo)", "program": "The DFT code and BoltzTraP2 26.3.1", "known_error": "In our tests on 28 metals, its plasma frequencies missed the measured ones by 13% in the median and were mostly too high, most of all in the magnets Fe and FeSn, at 1.7 and 2.6 times the measured."}, "notes": ["These figures depend on the U, and this method can leave a real Mott insulator metallic.", "These are the figures of the magnetic order that is given, and can change much with that order.", "The remaining notes are on the crystal's structure and ground state.", "r²SCAN+U can choose the wrong magnetic order, or give one to a crystal that really has none.", "With a U, an order of the d orbitals can distort a crystal far more than it really does."], "caution": "Some of these results are doubtful; see the notes after them.", "values": {"plasma_frequency_eV": null, "rms_fermi_velocity_1e5_m_per_s": null, "resistivity_times_mean_free_path_1e-16_ohm_m2": null, "spin_polarisation_of_current_percent": null}, "structure": {"cell": {"a": 5.52, "b": 13.681, "c": 24.67}, "sites": [["Mo", "2a", 0, 0.0268, 0], ["Mo", "2a", 0, 0.0595, 0.3522], ["Mo", "2a", 0, 0.1136, 0.7333], ["Mo", "2a", 0, 0.2086, 0.1155], ["Mo", "2a", 0, 0.2921, 0.6149], ["Mo", "2a", 0, 0.3887, 0.2319], ["Mo", "2a", 0, 0.4426, 0.8506], ["Mo", "2a", 0, 0.4719, 0.4982], ["Mo", "2b", 0.5, 0.0468, 0.1705], ["Mo", "2b", 0.5, 0.1368, 0.5555], ["Mo", "2b", 0.5, 0.1922, 0.9424], ["Mo", "2b", 0.5, 0.2219, 0.2919], ["Mo", "2b", 0.5, 0.2749, 0.7941], ["Mo", "2b", 0.5, 0.3113, 0.439], ["Mo", "2b", 0.5, 0.3685, 0.0602], ["Mo", "2b", 0.5, 0.4473, 0.6749], ["O", "2a", 0, 0.0337, 0.4228], ["O", "2a", 0, 0.0472, 0.8119], ["O", "2a", 0, 0.1164, 0.0512], ["O", "2a", 0, 0.2012, 0.6799], ["O", "2a", 0, 0.3023, 0.1786], ["O", "2a", 0, 0.3824, 0.5501], ["O", "2a", 0, 0.449, 0.3113], ["O", "2a", 0, 0.4643, 0.9214], ["O", "2b", 0.5, 0.0466, 0.6201], ["O", "2b", 0.5, 0.129, 0.2423], ["O", "2b", 0.5, 0.2071, 0.4808], ["O", "2b", 0.5, 0.22, 0.8721], ["O", "2b", 0.5, 0.2844, 0.3688], ["O", "2b", 0.5, 0.2985, 0.983], ["O", "2b", 0.5, 0.3589, 0.7401], ["O", "2b", 0.5, 0.4572, 0.1129], ["O", "4c", 0.2413, 0.3802, 0.4541], ["O", "4c", 0.2444, 0.372, 0.6455], ["O", "4c", 0.2443, 0.4646, 0.2117], ["O", "4c", 0.2446, 0.0468, 0.521], ["O", "4c", 0.2446, 0.1216, 0.9573], ["O", "4c", 0.2446, 0.215, 0.5833], ["O", "4c", 0.2462, 0.0394, 0.7142], ["O", "4c", 0.2479, 0.4565, 0.0184], ["O", "4c", 0.2502, 0.2024, 0.7758], ["O", "4c", 0.2542, 0.2942, 0.2716], ["O", "4c", 0.2564, 0.1203, 0.1483], ["O", "4c", 0.2566, 0.1292, 0.3369], ["O", "4c", 0.2567, 0.2938, 0.0813], ["O", "4c", 0.2574, 0.374, 0.8344]], "relaxed_in": "r²SCAN+U (U = 2.7 eV on Mo)", "starting_structure": "a measured one from the Crystallography Open Database"}, "ground_state": {"method": "r²SCAN+U", "program": "dft", "energy_above_hull_meV_per_atom": 9, "magnetic_order": "ferrimagnetic"}, "notes_on_the_results": {"notes": ["BoltzTraP2 interpolated the bands from 70 irreducible k-points. The sums over the Fermi surface are at 300 K, without spin–orbit coupling. The plasma frequency is Drude's, unscreened. All electrons are taken to have one mean free path λ, which isn't calculated. Correlations that make electrons heavier are left out. The figures below failed a check, so they are only a guide, and aren't given as values.", "The plasma frequency is 1.59 eV along a, 0.01 along b and 0.01 along c, with a root mean square of 0.92. The root-mean-square velocity is 5.61 × 10⁵ m/s.", "The resistivity times λ is 109 × 10⁻¹⁶ Ω m² along a, over 100000 along b and over 100000 along c, with a harmonic mean of 327. A product of over 999 isn't given as a value, since it is only rough, and the k-mesh's noise can make it far too low.", "The mean plasma frequency is 0.66 eV for the majority spin and 0.63 eV for the minority spin, which add in squares. In these sums the two spins have 0.01 and 0.01 states per eV and atom, with root-mean-square velocities of 5.90 and 5.33 × 10⁵ m/s. With one relaxation time, the current's spin polarisation is 5%, in favour of the majority spin.", "With under 0.02 states per eV and atom at the Fermi level the sums are unsure, since the k-meshes may miss or misjudge such small pockets of carriers.", "A plasma frequency under 0.2 eV may be mostly the k-mesh's noise.", "The remaining notes are on the crystal's structure and ground state.", "The crystal's relaxation began in space group Pnma with 60 atoms in the primitive cell, and didn't keep that symmetry.", "One structure of this formula that might lie lower, Mo₄O₁₁ (from the Materials Project, space group P2_1/c, with 60 atoms in its primitive cell), went uncalculated, so the energy above the hull may be too low.", "The crystal comes out as a metal with its U, which suits insulators: a U favours moments, and an order of charges or orbitals that would open a gap can be missed."]}, "run_times": {"this_property": ["r²SCAN+U single point with band energies, 9 runs (120 atoms, 48 k-points, spin-polarised): from 11 min (bands at 16 k-points) to 31 min (bands at 108 k-points) on 16 vCPUs (AMD EPYC), summing to 3.6 h.", "BoltzTraP2, band interpolation and Boltzmann transport, 3 runs (120 atoms): from 2 s (10 bands, 16 irreducible k-points) to 3 s (11 bands, 70 irreducible k-points) on 4 vCPUs, summing to 7 s.", "Together these used 57 vCPU-hours."]}}